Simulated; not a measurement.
{"formula": "Ca2BiO2(AsO4)", "space_group": "Cmc2_1", "property": "point defect", "of": {"defect": "Sn on Bi's site"}, "method": {"name": "DD-RSH-CAM supercell at one k-point, with the atoms held where r²SCAN left them after a search in PBEsol, and corrected for its size", "program": "VASP 6.6.1, with our DFT code for the band gap and the permittivities, and pydefect 0.10.1 for the correction", "known_error": "Seventeen donors' levels were 0.19 eV from measured ones on average, but the six deeper than 0.1 eV were 0.4 off and the worst 1.7."}, "notes": ["Charges from +1 to −1 were calculated, in a supercell of 80 atoms whose images lie 10.5 Å apart. There, at one mean-value k-point, away from Γ, VASP relaxed ten defect structures with PBEsol, and then, with r²SCAN, the best at each charge that the defect held. A relaxation stops, often at its first step in the second functional, once it is predicted to gain under 4 meV more in the first or 8 meV in the second, and that gain is counted. One that runs out of steps may have up to 50 meV left. The size correction (after Kumagai and Oba) uses a static permittivity of 9.8 to 14.9 by axis.", "Only the nearest neighbours are listed, so longer bonds may be left out.", "In our tests on nine oxides of Zn, Cd or main-group metals, DD-RSH-CAM's gap was always wider than the measured one, by 0.7 eV on average. So this gap may be too wide, and levels may lie nearer one edge or both than is given.", "The remaining notes are on the crystal's structure and ground state.", "With spin–orbit coupling a gap in r²SCAN is usually too narrow, so it needn't be nearer the real one than the gap without."], "caution": "Some of these results are doubtful; see the notes after them.", "structure": {"cell": {"a": 8.872, "b": 11.927, "c": 5.553}, "sites": [["Ca", "8b", 0.1973, 0.1061, 0], ["Bi", "4a", 0, 0.4099, 0.0096], ["As", "4a", 0, 0.1821, 0.4561], ["O", "4a", 0, 0.0522, 0.3276], ["O", "4a", 0, 0.1823, 0.7599], ["O", "8b", 0.1523, 0.4977, 0.7498], ["O", "8b", 0.1566, 0.2447, 0.344]], "relaxed_in": "r²SCAN", "starting_structure": "a measured one from the Crystallography Open Database"}, "values": {"host_band_gap_eV": 5.81, "stable_charges": [1, 0, -1], "transition_levels": [{"charges": "+1/0", "above_valence_band_eV": 2.91, "below_conduction_band_eV": 2.9}, {"charges": "0/-1", "above_valence_band_eV": 3.29, "below_conduction_band_eV": 2.52}]}, "ground_state": {"method": "r²SCAN", "program": "our DFT code", "energy_above_hull_meV_per_atom": 0, "magnetic_order": "none"}, "notes_on_the_results": {"notes": ["VASP then ran DD-RSH-CAM on three of the defect's structures and on the perfect cell, with the atoms held. Those are the states that were stable in r²SCAN or might become so, and the hybrid hasn't tested any other charge. The valence-band top is the perfect cell's highest level, moved by r²SCAN's step from its k-point to the true top, and the gap of 5.8 eV is DD-RSH-CAM's by our DFT code. These values leave out spin–orbit coupling, which narrows the ground state's gap by 0.35 eV. DD-RSH-CAM's share of exact exchange falls from 100% at short range to 28% at long range, which is the inverse of the crystal's electronic permittivity, and is half way between at 0.4 Å.", "As the Fermi level rises through the gap, the defect's charge goes from +1 to 0, then −1. (+1/0) lies 2.91 eV above the valence-band top and 2.90 eV below the conduction-band bottom. (0/−1) lies 3.29 eV above the valence-band top and 2.52 eV below the conduction-band bottom.", "Counting from the valence-band top, the study from r²SCAN's energies, in HSE06's gap of 4.5 eV, has (+1/0) at 2.03 eV; (0/−1) at 2.39 eV. That puts (+1/0) 2.50 eV and (0/−1) 2.14 eV below HSE06's conduction-band bottom.", "At a charge of −1, it has 4 O at 2.22 to 2.25 Å, where Bi had 4 O at 2.20 to 2.24 Å. At a charge of 0, with one unpaired electron and 51% of the atoms' spin on one Sn, it has 4 O at 2.09 to 2.12 Å, where Bi had 4 O at 2.20 to 2.24 Å. At a charge of +1, it has 5 O at 2.02 to 2.16 Å, where Bi had 4 O at 2.20 to 2.24 Å, and lies 0.4 Å off the site, and one O atom has moved 0.9 Å towards the defect's site.", "At a charge of 0, DD-RSH-CAM leaves a force of 1.0 eV/Å, net of any in the perfect cell, on an atom, so that state might gain up to some tenths of an eV by relaxing.", "The remaining notes are on the crystal's structure and ground state.", "Without spin–orbit coupling, a wide gap in r²SCAN of an oxide of Bi is typically within about 10% of the measured edge of absorption."]}, "run_times": {"this_property": ["Our DFT code, r²SCAN DFPT permittivity and Born charges with their ground state (20 atoms, 36 k-points, further k-points of its own for the field's response): 17 s on 16 vCPUs (AMD EPYC).", "Our DFT code, RPA@r²SCAN dielectric matrix at one q-point with its ground state (20 atoms, 2 k-points, 1,226 empty bands, 150 eV screening cutoff): 29 s on 16 vCPUs (AMD EPYC).", "Our DFT code, DD-RSH-CAM single point (20 atoms, 36 k-points): 1.8 min on 16 vCPUs (AMD EPYC).", "Our DFT code, DD-RSH-CAM's screened stand-in single point with band energies (20 atoms, 36 k-points, bands at 2 k-points): 2.4 min on 16 vCPUs (AMD EPYC).", "Our DFT code, r²SCAN single point (20 atoms, 36 k-points): 14 s on 4 vCPUs (AMD EPYC).", "Our DFT code, HSE06 single point with band energies (20 atoms, 36 k-points, bands at 2 k-points): 82 s on 16 vCPUs (AMD EPYC).", "Our DFT code, r²SCAN single point with band energies (20 atoms, 64 k-points, bands at 4 k-points): 23 s on 4 vCPUs (AMD EPYC).", "Our DFT code, r²SCAN DFPT Γ-point phonons, permittivity and Born charges with their ground state (20 atoms, 36 k-points, further k-points of its own for the field's response): 98 s on 4 vCPUs (AMD EPYC 9R45).", "pydefect, finite-size charge corrections, 11 runs: 2 to 4 s each on 4 vCPUs, summing to 28 s.", "Its runs, timed or not, include those on the perfect crystal, and the semilocal search for the defect's structures."]}}